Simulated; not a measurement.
{"formula": "SiSe2", "space_group": "Ibam", "property": "the gap and the moments in a hybrid functional", "method": {"name": "a hybrid functional, starting from the crystal as relaxed in r²SCAN+rVV10", "program": "dft", "settings": {"hybrid": "r2SCANh"}, "run_in": "r²SCANh", "as_run": ["The DFT code calculated the crystal as relaxed in r²SCAN+rVV10, with no atom moved, in r²SCANh, which has 10% exact exchange at every range, with the rest of exchange and correlation from r²SCAN."], "in_general": "Bands and any moments are made self-consistent in the hybrid from the ground state's magnetic order, with atoms held and without spin–orbit coupling. The less a crystal screens, the more exact exchange it needs. In our tests against 125 nonmagnetic solids' measured gaps, HSE06 was mostly nearer where PBE0 gave under 5 eV, which averaged 0.5 too wide. PBE0 was nearer above. Beyond 6.5 eV both fell short. The DFT code gives the levels and the moments, and our own scripts find the band edges among them."}, "notes": ["The DFT code calculated the crystal as relaxed in r²SCAN+rVV10, with no atom moved, in r²SCANh, which has 10% exact exchange at every range, with the rest of exchange and correlation from r²SCAN."], "values": {"band_gap_by_r²SCANh_in_eV": 2.64}, "structure": {"cell": {"a": 5.999, "b": 9.57, "c": 5.849}, "sites": [["Si", "4a", 0, 0, 0.25], ["Se", "8j", 0.2146, 0.1244, 0]], "relaxed_in": "r²SCAN+rVV10", "starting_structure": "a measured one from the Crystallography Open Database"}, "notes_on_the_results": {"notes": ["Band gap (r²SCANh): 2.64 eV, indirect, from a point near k = (0.6, 0, 0) to the zone-boundary point k = (0, 1, 0). The least direct gap is 2.86 eV, at the zone-boundary point k = (0, 1, 0). r²SCAN+rVV10's own gap is 2.01 eV, and its least direct gap is 2.22 eV. Here k is in the reciprocal axes of the conventional cell."]}, "run_times": {"this_calculation": ["r²SCANh single point with band energies (6 atoms, 4×4×4 k-mesh, bands at 2 k-points): 16 s on 16 vCPUs (Intel Xeon)."]}}